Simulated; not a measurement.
{"material": "amorphous SiO₂/largely crystalline HfO₂ with an oxide layer of 75% Ce and 25% Sc", "family": "dipole layers between amorphous silica and largely crystalline hafnia", "design": {"dopant": "Ce", "codopant": "Sc", "share": 25}, "added_cations_1e14_per_cm2": {"Ce": 5.44, "Sc": 1.81}, "method": "Learned potentials made this structure. NEP89 quenched the two films, and PET-MAD relaxed them, and then, with every mass set to 25 u, melted the middle of the stack at 5000 K, held it at 3200 K for 4.5 ps, cooled it to 1400 K in 9 ps and then to 100 K, and relaxed it. r²SCAN at 500 eV (PAW, Γ point, dipole correction) then relaxed it for up to 12 steps, towards 0.12 eV/Å. Atoms tagged 0 stayed where the potentials put them, and those tagged 2 moved as one body. The undoped stacks' and crystalline oxides' values were calculated beforehand in the DFT code, with the same PAW files. A threshold shift is the vacuum step of a blank, which is the same stack with a layer of HfO₂, less this stack's.", "check_against_measurements": "This method missed its check: for six elements, differences between mean shifts were 0.32 V off, where 0.25 was allowed and predicting no change gives 0.44. That supports a large change's direction, and not its size. The other quantities are unchecked. No measured shift was compared for Ce. Measured with Sc alone, in other stacks: −0.05 V for a whole film of its oxide, with fixed charge taken out (Adachi et al., ECS Transactions 11(4), 157, 2007).", "limits": "There is no silicon channel, gate metal or fixed charge, and the layer was put at the interface by hand. The potentials have no explicit long-range electrostatics. PET-MAD's energies favour large dipoles more than r²SCAN's do, so it probably exaggerates differences between layers. The slab's free faces can set its gap. The melt's height is fixed by an assumed volume for each oxide, which the added thickness mostly repeats.", "note": "This is one small glass. Its step scatters from glass to glass by 0.6 to 1.2 V, depending on the layer, so only the mean of many is a prediction. A state's shares are as the DFT code divides it among the atoms, and another division would give other shares.", "zero_of_the_shifts": "The blank only adds HfO₂ to HfO₂, which should shift nothing, yet its vacuum step lies 0.26 ± 0.05 V from that of the stack with no layer, for an unknown cause. So the zero of these shifts is unsure by about that much, and those from the blank were mostly more negative than the measured ones.", "threshold_shift_of_all_cells_V": {"mean": -0.376, "standard_error": 0.057, "cells": 125, "mean_from_the_stack_with_no_layer": -0.111}, "r2SCAN": {"vacuum_step_hafnia_less_silica_eV": -0.477, "slab_gap_eV": 0.911, "highest_filled_state_shares": {"O": 0.95, "Si": 0.0, "Hf": 0.04, "Ce": 0.0, "Sc": 0.0}, "lowest_empty_state_shares": {"O": 0.03, "Si": 0.0, "Hf": 0.0, "Ce": 0.97, "Sc": 0.0}, "threshold_shift_V": -1.111, "largest_force_left_eV_per_angstrom": 0.101, "dopants": {"Ce": {"effective_coordination_number": 4.36, "oxygen_bond_angstrom": 2.205, "share_of_its_oxygens_on_Si": 0.43, "share_of_its_oxygens_on_Hf": 0.35}, "Sc": {"effective_coordination_number": 5.25, "oxygen_bond_angstrom": 2.103, "share_of_its_oxygens_on_Si": 0.18, "share_of_its_oxygens_on_Hf": 0.36}}, "Si_O_Si_bridges": 43, "oxygens_on_one_Si": 11, "O_O_bonds": 0}, "structure_from_the_learned_potentials": {"cell_angstrom": [10.5, 10.5, 29.0], "elements": "O Si O O Si O O O O O O O Si Si O O Si Si O O Si O O O O O O Si Si O Si Si O Si Si Si O Si O O O Si Si O O O O O Si Si O O Si Si O O O O O O Si O O O O Si O O O O Si O O O O Hf O O Hf O O O O O O O Hf O O O O O O Hf O O O O Hf O O O Hf Hf O O Hf Hf O O O O O O O O Hf O Hf O Hf Hf O Hf O Hf O Hf O Hf Hf O Hf O O Hf O Hf Hf O O Hf O Hf Ce Ce Ce O O Ce Sc O O O O Ce Ce O O Sc O O O O O O O", "tags": "11101010001001110000010010011111101100010101111100010010000101001011001012222211221111222121212211221211112221111112122212222121211121212221121111111111111111111111111", "positions_angstrom": [[3.735, 1.226, 11.936], [1.957, 6.592, 10.797], [0.108, 1.29, 9.562], [10.174, 3.996, 5.069], [4.908, 2.114, 11.258], [6.128, 1.006, 5.547], [5.648, 1.367, 10.031], [4.032, 7.667, 8.17], [0.287, 7.834, 7.385], [8.171, 8.088, 7.734], [4.228, 9.394, 12.994], [9.475, 1.37, 5.46], [5.433, 10.312, 6.441], [3.209, 3.99, 9.403], [9.645, 9.163, 9.696], [9.346, 0.429, 11.601], [9.619, 8.668, 8.134], [2.504, 10.096, 6.702], [2.319, 4.42, 5.447], [2.261, 8.677, 5.9], [0.765, 8.012, 5.84], [6.984, 7.058, 9.808], [1.303, 0.606, 6.33], [10.314, 9.224, 5.229], [7.786, 8.458, 11.981], [5.412, 8.695, 6.123], [7.575, 3.194, 5.371], [3.078, 0.328, 13.184], [4.203, 8.26, 11.864], [4.356, 3.451, 10.441], [7.023, 7.132, 11.433], [9.381, 0.295, 10.009], [10.156, 4.025, 9.656], [4.936, 7.294, 6.866], [7.144, 1.89, 13.517], [0.588, 2.711, 10.134], [6.409, 2.52, 7.673], [6.594, 1.3, 8.734], [6.242, 6.45, 7.313], [2.03, 2.894, 9.447], [8.523, 5.543, 8.293], [8.01, 9.258, 13.382], [10.264, 0.127, 6.114], [8.066, 0.981, 9.309], [1.703, 9.93, 12.892], [1.069, 2.368, 18.118], [9.028, 5.984, 18.357], [5.476, 7.267, 11.913], [9.132, 2.937, 5.777], [0.816, 5.0, 5.701], [6.099, 10.469, 7.924], [1.858, 7.748, 9.672], [6.217, 2.586, 6.048], [9.75, 4.507, 8.166], [2.013, 1.709, 13.779], [9.269, 3.171, 7.381], [0.504, 5.069, 7.299], [4.152, 6.164, 5.989], [0.719, 6.55, 5.137], [4.041, 8.979, 10.407], [3.755, 4.588, 6.22], [6.584, 4.294, 20.118], [2.544, 9.824, 8.295], [3.454, 4.271, 7.784], [9.595, 9.351, 13.751], [7.463, 6.754, 8.306], [6.005, 2.418, 12.448], [0.444, 2.919, 11.732], [3.888, 0.28, 6.3], [4.923, 3.544, 5.721], [3.131, 8.586, 9.136], [9.679, 10.195, 7.576], [1.34, 0.728, 20.044], [2.75, 2.5, 21.911], [0.024, 2.492, 22.106], [4.154, 7.742, 22.401], [2.782, 0.743, 23.862], [8.034, 0.744, 23.863], [10.352, 4.207, 18.501], [3.733, 2.66, 18.21], [0.018, 5.988, 22.11], [8.028, 4.243, 23.877], [1.374, 4.232, 19.921], [7.275, 8.475, 14.608], [1.06, 9.54, 18.17], [6.268, 2.574, 18.319], [9.401, 4.239, 22.402], [2.778, 4.24, 23.872], [0.343, 0.737, 23.921], [1.883, 7.227, 14.975], [2.741, 5.986, 21.914], [3.846, 9.462, 18.363], [7.991, 5.986, 21.916], [7.699, 6.025, 19.833], [8.001, 2.502, 21.916], [0.025, 9.487, 22.102], [9.923, 7.339, 16.401], [3.847, 7.713, 20.253], [1.492, 2.491, 23.494], [8.031, 7.74, 23.867], [1.098, 5.933, 18.036], [5.589, 7.746, 23.931], [5.112, 7.777, 18.453], [10.39, 0.688, 18.611], [5.41, 7.904, 16.431], [9.132, 4.163, 20.202], [4.154, 4.243, 22.401], [6.743, 2.494, 23.498], [5.27, 9.491, 22.11], [2.874, 7.262, 12.012], [9.168, 0.785, 20.232], [6.657, 0.766, 20.091], [9.13, 7.766, 20.207], [3.894, 4.235, 20.275], [10.254, 5.722, 14.043], [0.339, 7.74, 23.926], [5.142, 4.28, 18.675], [5.594, 0.743, 23.924], [9.406, 7.738, 22.398], [5.587, 4.243, 23.93], [7.724, 9.503, 19.769], [4.16, 0.745, 22.398], [2.779, 7.739, 23.869], [6.738, 5.992, 23.502], [5.275, 2.495, 22.108], [7.712, 2.514, 19.792], [5.267, 5.994, 22.115], [2.46, 9.444, 19.774], [2.748, 9.49, 21.913], [2.486, 6.003, 19.74], [10.338, 7.795, 18.405], [2.316, 4.034, 15.765], [1.491, 9.487, 23.494], [1.334, 7.697, 19.878], [8.0, 9.49, 21.914], [2.46, 2.486, 19.779], [0.337, 4.238, 23.928], [9.411, 0.739, 22.396], [6.741, 9.491, 23.496], [3.86, 0.814, 20.231], [6.407, 5.926, 18.132], [1.487, 5.987, 23.498], [6.583, 7.756, 19.926], [5.164, 0.771, 18.619], [2.566, 2.127, 15.967], [9.569, 4.721, 12.371], [5.507, 9.782, 15.474], [2.674, 5.344, 10.101], [7.258, 0.23, 13.338], [10.452, 1.1, 13.348], [8.627, 2.867, 15.973], [4.871, 0.849, 16.655], [9.078, 9.528, 18.269], [7.797, 5.814, 11.961], [3.645, 0.374, 14.728], [7.891, 6.529, 16.177], [0.824, 7.868, 13.516], [10.187, 1.631, 15.4], [8.977, 2.414, 18.12], [0.927, 5.65, 15.926], [0.553, 6.345, 11.532], [8.557, 2.728, 13.278], [10.051, 4.29, 16.503], [6.354, 9.61, 18.205], [6.938, 1.998, 15.11], [3.895, 5.984, 18.305], [7.574, 4.731, 15.61]]}, "structure_after_r2SCAN": {"cell_angstrom": [10.5, 10.5, 29.0], "elements": "O Si O O Si O O O O O O O Si Si O O Si Si O O Si O O O O O O Si Si O Si Si O Si Si Si O Si O O O Si Si O O O O O Si Si O O Si Si O O O O O O Si O O O O Si O O O O Si O O O O Hf O O Hf O O O O O O O Hf O O O O O O Hf O O O O Hf O O O Hf Hf O O Hf Hf O O O O O O O O Hf O Hf O Hf Hf O Hf O Hf O Hf O Hf Hf O Hf O O Hf O Hf Hf O O Hf O Hf Ce Ce Ce O O Ce Sc O O O O Ce Ce O O Sc O O O O O O O", "tags": "11101010001001110000010010011111101100010101111100010010000101001011001012222211221111222121212211221211112221111112122212222121211121212221121111111111111111111111111", "positions_angstrom": [[3.71, 1.25, 11.914], [1.962, 6.589, 10.774], [0.117, 1.294, 9.567], [10.174, 3.996, 5.069], [4.877, 2.118, 11.217], [6.128, 1.006, 5.547], [5.656, 1.347, 10.034], [4.032, 7.667, 8.17], [0.287, 7.834, 7.385], [8.171, 8.088, 7.734], [4.148, 9.473, 12.928], [9.475, 1.37, 5.46], [5.433, 10.312, 6.441], [3.208, 4.0, 9.388], [9.654, 9.171, 9.693], [9.276, 0.465, 11.559], [9.619, 8.668, 8.134], [2.504, 10.096, 6.702], [2.319, 4.42, 5.447], [2.261, 8.677, 5.9], [0.765, 8.012, 5.84], [6.949, 7.077, 9.79], [1.303, 0.606, 6.33], [10.314, 9.224, 5.229], [7.864, 8.386, 11.961], [5.412, 8.695, 6.123], [7.575, 3.194, 5.371], [2.921, 0.335, 13.09], [4.163, 8.298, 11.844], [4.368, 3.45, 10.388], [6.982, 7.138, 11.407], [9.375, 0.305, 9.979], [10.136, 4.029, 9.658], [4.936, 7.294, 6.866], [7.082, 1.854, 13.404], [0.572, 2.722, 10.135], [6.409, 2.52, 7.673], [6.594, 1.3, 8.734], [6.242, 6.45, 7.313], [2.016, 2.919, 9.471], [8.523, 5.543, 8.293], [7.91, 9.276, 13.338], [10.264, 0.127, 6.114], [8.08, 1.003, 9.265], [1.567, 9.978, 12.645], [0.794, 2.766, 17.79], [8.8, 6.333, 17.96], [5.464, 7.342, 11.929], [9.132, 2.937, 5.777], [0.816, 5.0, 5.701], [6.099, 10.469, 7.924], [1.839, 7.742, 9.649], [6.217, 2.586, 6.048], [9.75, 4.507, 8.166], [1.928, 1.765, 13.582], [9.269, 3.171, 7.381], [0.504, 5.069, 7.299], [4.152, 6.164, 5.989], [0.719, 6.55, 5.137], [4.033, 8.994, 10.378], [3.755, 4.588, 6.22], [6.276, 4.667, 19.738], [2.544, 9.824, 8.295], [3.454, 4.271, 7.784], [9.48, 9.481, 13.741], [7.463, 6.754, 8.306], [5.963, 2.48, 12.396], [0.367, 2.956, 11.724], [3.888, 0.28, 6.3], [4.923, 3.544, 5.721], [3.118, 8.581, 9.123], [9.679, 10.195, 7.576], [1.019, 1.067, 19.625], [2.416, 2.86, 21.508], [-0.31, 2.852, 21.702], [3.82, 8.102, 21.998], [2.448, 1.104, 23.459], [7.7, 1.104, 23.459], [10.086, 4.536, 18.197], [3.447, 2.991, 17.881], [-0.316, 6.349, 21.707], [7.694, 4.603, 23.473], [1.047, 4.58, 19.64], [7.161, 8.49, 14.529], [0.803, 9.901, 17.736], [5.992, 2.943, 17.938], [9.067, 4.599, 21.998], [2.444, 4.601, 23.468], [0.01, 1.097, 23.517], [1.827, 7.286, 14.666], [2.408, 6.346, 21.511], [3.579, 9.864, 17.983], [7.658, 6.347, 21.512], [7.406, 6.397, 19.409], [7.667, 2.863, 21.512], [-0.309, 9.847, 21.699], [9.864, 7.622, 16.007], [3.534, 8.069, 19.834], [1.158, 2.852, 23.09], [7.697, 8.1, 23.463], [0.88, 6.175, 17.695], [5.256, 8.107, 23.528], [4.779, 8.095, 18.062], [10.102, 1.039, 18.153], [4.802, 8.242, 16.048], [8.802, 4.526, 19.809], [3.82, 4.603, 21.997], [6.409, 2.855, 23.095], [4.937, 9.851, 21.706], [2.855, 7.286, 11.976], [8.851, 1.123, 19.795], [6.336, 1.094, 19.67], [8.812, 8.123, 19.792], [3.583, 4.603, 19.872], [9.976, 5.959, 13.875], [0.006, 8.1, 23.523], [4.877, 4.644, 18.292], [5.26, 1.103, 23.52], [9.072, 8.098, 21.995], [5.253, 4.603, 23.526], [7.43, 9.857, 19.333], [3.826, 1.105, 21.994], [2.445, 8.1, 23.465], [6.404, 6.352, 23.098], [4.941, 2.856, 21.705], [7.404, 2.856, 19.412], [4.934, 6.355, 21.712], [2.16, 9.812, 19.372], [2.415, 9.85, 21.51], [2.202, 6.334, 19.369], [10.082, 8.169, 18.006], [2.124, 4.178, 15.401], [1.157, 9.847, 23.09], [1.038, 8.047, 19.453], [7.667, 9.85, 21.51], [2.145, 2.838, 19.427], [0.003, 4.599, 23.524], [9.077, 1.099, 21.992], [6.407, 9.852, 23.092], [3.544, 1.176, 19.843], [6.156, 6.262, 17.701], [1.153, 6.347, 23.094], [6.277, 8.131, 19.484], [4.852, 1.156, 18.231], [2.423, 2.235, 15.771], [9.488, 4.733, 12.277], [5.284, 10.022, 15.305], [2.71, 5.359, 10.094], [7.135, 0.216, 13.116], [10.367, 1.132, 13.316], [8.475, 3.014, 15.695], [4.521, 1.374, 16.253], [8.806, 9.851, 17.846], [7.682, 5.758, 11.888], [3.19, 0.172, 14.711], [8.039, 6.468, 15.708], [0.651, 7.988, 13.333], [10.136, 1.686, 15.422], [8.705, 2.768, 17.772], [0.915, 5.778, 15.673], [0.541, 6.293, 11.464], [8.502, 2.712, 13.24], [9.778, 4.625, 16.157], [6.063, 9.99, 17.68], [6.883, 1.861, 14.996], [3.614, 6.322, 17.922], [7.388, 4.71, 15.127]]}, "run_times": ["melt and quench of 2 cells with the learned potential PET-MAD, 64 runs (167 atoms): 2,553 to 7,236 s each on 4 vCPUs (AMD EPYC, Intel Xeon).", "r²SCAN relaxation, 128 runs (167 atoms): 514 to 8,829 s each on 16 vCPUs (AMD EPYC, Intel Xeon).", "HSE06 single point, 4 runs (167 atoms): 463 to 1,348 s each on 16 vCPUs (AMD EPYC, Intel Xeon)."]}